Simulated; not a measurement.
{"formula": "CaTi2Sb2O", "space_group": "P4/mmm", "property": "Bader charges", "method": {"name": "r²SCAN, with Bader's analysis of the density", "program": "our DFT code", "known_error": "In our tests on over 100 crystals, our DFT code's and VASP's mean charges of an element differed by 0.01 e in the median, and by about 0.3 e at most, in perchlorates, where our DFT code's match a calculation with all the electrons."}, "notes": ["A Bader charge is not an oxidation state: in a salt it's usually smaller, and in an alloy it also counts how the atoms share the space.", "Our own script averages the atoms' charges, and gives any maximum of the density on a bond between two like atoms of a non-metal or metalloid to those atoms.", "Electrons between the atoms, as in an electride, count as an atom's unless the density has a maximum there.", "The values leave out spin–orbit coupling.", "The remaining notes are on the crystal's structure and ground state.", "r²SCAN can give a metal moments that are too large, or that the real one lacks, and can choose the wrong order."], "caution": "The crystal's structure or ground state is in some doubt; see the notes after the results.", "values": {"mean_charges_e": {"Ca": 1.46, "Ti": 1.42, "Sb": -1.46, "O": -1.39}, "mean_basin_volumes_Å3": {"Ca": 15.8, "Ti": 10.7, "Sb": 38.9, "O": 12.6}}, "structure": {"cell": {"a": 4.056, "c": 7.747}, "sites": [["Ca", "1a", 0, 0, 0], ["Ti", "2e", 0, 0.5, 0.5], ["Sb", "2h", 0.5, 0.5, 0.2357], ["O", "1b", 0, 0, 0.5]], "relaxed_in": "r²SCAN", "starting_structure": "a calculated one, made by putting other elements into a structure from the Materials Project or the Crystallography Open Database and relaxing it with the learned potential PET-OMat"}, "ground_state": {"method": "r²SCAN", "program": "our DFT code", "energy_above_hull_meV_per_atom": 49, "magnetic_order": "antiferromagnetic"}, "notes_on_the_results": {"notes": ["The remaining notes are on the crystal's structure and ground state.", "In its magnetic order, a distortion shifts atoms by up to 0.03 Å, which is averaged out in the structure that is given.", "The ground state's bands, in r²SCAN, touch or overlap only slightly, and that functional can close a real gap."]}, "run_times": {"this_property": ["Our DFT code, r²SCAN single point with Bader charges (24 atoms, 200 k-points, spin-polarised): 41 s on 16 vCPUs (AMD EPYC)."]}}